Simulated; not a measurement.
{"formula": "Cu2ZnSiSe4", "space_group": "I-4", "property": "Bader charges", "method": {"name": "r²SCAN, with Bader's analysis of the density", "program": "our DFT code", "known_error": "In our tests on over 100 crystals, our DFT code's and VASP's mean charges of an element differed by 0.01 e in the median, and by about 0.3 e at most, in perchlorates, where our DFT code's match a calculation with all the electrons."}, "notes": ["A Bader charge is not an oxidation state: in a salt it's usually smaller, and in an alloy it also counts how the atoms share the space.", "Our own script averages the atoms' charges, and gives any maximum of the density on a bond between two like atoms of a non-metal or metalloid to those atoms.", "The remaining notes are on the crystal's structure and ground state.", "r²SCAN puts Cu's and Ag's filled d levels too high, so such a compound's gap is typically 0.6 to 1.1 eV too narrow, and can close."], "structure": {"cell": {"a": 5.56, "c": 10.938}, "sites": [["Cu", "2a", 0, 0, 0], ["Cu", "2c", 0, 0.5, 0.25], ["Zn", "2b", 0, 0, 0.5], ["Si", "2d", 0, 0.5, 0.75], ["Se", "8g", 0.2368, 0.2553, 0.8709]], "relaxed_in": "r²SCAN", "starting_structure": "a calculated one from the Materials Project"}, "values": {"mean_charges_e": {"Cu": 0.42, "Zn": 0.82, "Si": 2.08, "Se": -0.94}, "mean_basin_volumes_Å3": {"Cu": 15.2, "Zn": 14.4, "Si": 9.4, "Se": 28.7}}, "ground_state": {"method": "r²SCAN", "program": "our DFT code", "energy_above_hull_meV_per_atom": 0, "magnetic_order": "none"}, "run_times": {"this_property": ["Our DFT code, r²SCAN single point with Bader charges (8 atoms, 245 k-points): 16 s on 4 vCPUs (AMD EPYC)."]}}